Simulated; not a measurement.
{"formula": "CaMn(SO4)2", "space_group": "P-3m1", "property": "relaxed structure and formation energy", "method": {"name": "r²SCAN+U (U = 1.7 eV on Mn)", "program": "dft", "known_error": "On oxides and halides with a U in our tests, it missed measured formation enthalpies by 0.03 eV per atom and volumes by 1% on average. Its competing phases and elements may have used any of our builds. Put on one zero, their energies agreed within 0.13 meV per atom in nine of ten, but about one magnetic run in fifty ended in another state."}, "notes": ["A learned potential took the relaxation's first steps, and DFT finished it. No distortion of lower symmetry was looked for, except any that an order of spins or orbitals brings, so the crystal may be unstable against one.", "The hull is built from a list of measured and predicted phases of these elements, in the same method. Most of those were relaxed by a learned potential and then loosely by DFT, which in a few left the potential's cell as it was.", "The energies of the metals with a U, and of O₂, F₂ and Cl₂, each have a shift that is fitted to measured formation enthalpies.", "A label such as O1 counts that element's sites, in the structure's order.", "The formation energy is relative to fcc Ca, Mn's fitted energy, orthorhombic S₈ and O₂'s fitted energy.", "Our list of phases has no other structure of this formula, so none was compared.", "Its gap is called direct or indirect in the zone of the magnetic cell, which is twice as large as the crystal's primitive cell and folds its bands.", "In our tests on oxides of divalent Mn or Ni, the gap in r²SCAN with a U was mostly too narrow, by up to 1.8 eV.", "r²SCAN+U can choose the wrong magnetic order, or give one to a crystal that really has none."], "values": {"formation_energy_eV_per_atom": -2.118, "energy_above_hull_meV_per_atom": 51, "band_gap_eV": 5.05, "gap_is_direct": false, "least_direct_gap_eV": 5.09, "density_g_per_cm3": 3.05, "volume_Å3_per_atom": 13.01, "magnetic_order": "antiferromagnetic", "kind_of_order_is_decided_in_this_method": true, "net_moment_μB_per_formula_unit": 0.0, "dimensions_of_bonding": 3, "is_polar": false, "nearest_neighbours_Å": {"S–O": 1.46, "Mn–O": 2.15, "Ca–O": 2.49}, "neighbours": {"Ca": "12 O (6 at 2.49 and 6 at 2.97 Å)", "Mn": "6 O at 2.15 Å [MnO₆ octahedron, angles 78 to 102°]", "S": "4 O (1 at 1.46 and 3 at 1.48 Å)", "O1": "1 S at 1.46 Å and 3 Ca at 2.97 Å", "O2": "1 S at 1.48 Å, 1 Mn at 2.15 Å (S–O–Mn 156°) and 1 Ca at 2.49 Å"}, "shortest_distances_of_other_pairs_Å": {"Ca–S": 3.3, "Ca–Mn": 3.4}, "lowest_mixture_of_other_formulas": [{"formula": "CaSO4", "space_group": "Cmcm", "share_of_atoms": 0.5, "formation_energy_eV_per_atom": -2.49, "structure_is_from": "the Materials Project"}, {"formula": "MnSO4", "space_group": "Cmcm", "share_of_atoms": 0.5, "formation_energy_eV_per_atom": -1.848, "structure_is_from": "the Materials Project"}], "energy_above_that_mixture_meV_per_atom": 51}, "structure": {"cell": {"a": 5.148, "c": 6.804}, "sites": [["Ca", "1a", 0, 0, 0], ["Mn", "1b", 0, 0, 0.5], ["S", "2d", "1/3", "2/3", 0.2119], ["O", "2d", "1/3", "2/3", -0.0033], ["O", "6i", 0.1764, 0.8236, 0.2835]], "relaxed_in": "r²SCAN+U (U = 1.7 eV on Mn)", "before_relaxation": {"source": "a calculated one from the Alexandria database", "space_group": "P-3m1", "cell": {"a": 5.199, "c": 6.911}, "sites": [["Ca", "1a", 0, 0, 0], ["Mn", "1b", 0, 0, 0.5], ["S", "2d", "1/3", "2/3", 0.2142], ["O", "2d", "1/3", "2/3", 0.001], ["O", "6i", 0.1767, 0.8233, 0.2848]]}}, "notes_on_the_results": {"notes": ["Through its 12 O, Ca shares faces with 2 Mn, and edges with 6 Ca and 6 S. Through its 6 O, Mn shares faces with 2 Ca, and corners with 6 S. Through its 4 O, S shares edges with 3 Ca, and corners with 3 Mn.", "Occupations of the d shells' natural orbitals, out of 1 for each spin, with U = 1.7 eV on Mn: Mn, majority 1.00 × 2, 0.99 × 3 and minority 0.07 × 2, 0.02 × 3."]}, "run_times": {"relaxation_and_ground_state": ["The learned potential PET-OMat, first guess at the structure, which DFT may not use (12 atoms): 8 s on 4 vCPUs (AMD EPYC).", "r²SCAN+U single point, 4 runs (spin-polarised): from 8 s (12 atoms, 72 k-points, light settings) to 18 s (12 atoms, 288 k-points) on 4 vCPUs (AMD EPYC), summing to 48 s.", "r²SCAN+U single point, 3 runs (24 atoms, spin-polarised): from 7 s (36 k-points, light settings) to 18 s (144 k-points) on 16 vCPUs (AMD EPYC), summing to 32 s.", "r²SCAN+U relaxation (12 atoms, 72 k-points, spin-polarised, 6 steps): 19 s on 4 vCPUs (AMD EPYC).", "r²SCAN+U single point with band energies, 2 runs (24 atoms, 144 k-points, spin-polarised): 20 s (bands at 26 k-points) and 40 s (bands at 82 k-points) on 16 vCPUs (AMD EPYC).", "Together these used 30 vCPU-minutes."]}}